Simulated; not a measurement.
{"formula": "KP", "space_group": "P2_12_12_1", "property": "Seebeck coefficient against doping and temperature", "of": {"carriers": "electrons"}, "method": {"name": "Boltzmann equation at a constant relaxation time, on HSE06's bands with spin–orbit coupling, as our own script fitted them to its levels and r²SCAN's", "program": "The DFT code and BoltzTraP2 26.3.1", "known_error": "In our only tests with gaps over 1 eV in r²SCAN, on three oxides and TiCoSb, whose gaps reach 2.2 eV, it fell short of all 14 measured coefficients, typically by a third. Our checks add no k-points between the lines that a note describes, so a value can occasionally be off by several times what they show, above all where many bands cross near an edge, as in a supercell."}, "notes": ["Each mass is that of one parabolic band with as many electrons and the same conductivity or Seebeck coefficient.", "The values without an axis are for grains of all orientations side by side.", "While one sign of carrier conducts, the coefficient depends on how the relaxation time changes with energy, and not on its length. The second set of values has scattering in proportion to the density of states, which in doped crystals missed measurements by more, nearly always falling short, and sometimes had the wrong sign.", "The highest power factor is sought among the dopings of 10¹⁷ to 10²¹ per cm³ that give the coefficient the carriers' own sign, and leave the Fermi level within 0.5 eV of the gap.", "Doping only moves the Fermi level in the static crystal's bands, which is crude at 10²¹ per cm³. Phonon drag and polarons are left out, and whether the crystal can be so doped or so heated isn't calculated.", "The remaining notes are on the crystal's structure and ground state.", "The gap in r²SCAN+rVV10 is typically 20 to 30% too narrow, by our tests."], "caution": "The crystal's structure or ground state is in some doubt; see the notes after the results.", "values": {"net_doping_per_cm3": [1e+18, 1e+19, 1e+20, 1e+21], "seebeck_coefficient_microvolt_per_K": {"300 K": [-475, -280, -110, -33], "600 K": [-567, -370, -184, -61], "900 K": [-624, -426, -235, -86]}, "seebeck_coefficient_with_scattering_by_density_of_states_microvolt_per_K": {"300 K": [-431, -237, -75, -4], "600 K": [-515, -318, -134, -15], "900 K": [-564, -367, -176, -33]}, "seebeck_coefficient_by_axis_microvolt_per_K": {"a": {"300 K": [-475, -280, -111, -37], "600 K": [-569, -372, -187, -70], "900 K": [-629, -432, -242, -96]}, "b": {"300 K": [-489, -293, -117, -20], "600 K": [-573, -376, -185, -38], "900 K": [-619, -421, -227, -64]}, "c": {"300 K": [-471, -276, -106, null], "600 K": [-560, -363, -176, null], "900 K": [-610, -413, -220, null]}}, "conductivity_over_relaxation_time_1e18_per_ohm_m_s": {"300 K": [0.045, 0.45, 4.3, 33], "600 K": [0.042, 0.42, 4.1, 32], "900 K": [0.039, 0.39, 3.8, 30]}, "conductivity_over_relaxation_time_by_axis_1e18_per_ohm_m_s": {"a": {"300 K": [0.089, 0.88, 8.4, 71], "600 K": [0.083, 0.83, 8.1, 69], "900 K": [0.079, 0.79, 7.7, 67]}, "b": {"300 K": [0.0095, 0.096, 1.0, 6.9], "600 K": [0.0097, 0.097, 0.96, 6.5], "900 K": [0.009, 0.09, 0.88, 6.0]}, "c": {"300 K": [0.037, 0.37, 3.4, null], "600 K": [0.034, 0.33, 3.2, null], "900 K": [0.03, 0.3, 2.8, null]}}, "undoped_seebeck_coefficient_microvolt_per_K": {"900 K": -451}, "undoped_seebeck_coefficient_with_scattering_by_density_of_states_microvolt_per_K": {"900 K": -854}, "undoped_seebeck_coefficient_by_axis_microvolt_per_K": {"a": {"900 K": -360}, "b": {"900 K": -208}, "c": {"900 K": -875}}, "undoped_conductivity_over_relaxation_time_1e18_per_ohm_m_s": {"900 K": 0.00011}, "undoped_conductivity_over_relaxation_time_by_axis_1e18_per_ohm_m_s": {"a": {"900 K": 0.00023}, "b": {"900 K": 2.9e-05}, "c": {"900 K": 6.6e-05}}, "undoped_carriers_of_each_sign_per_cm3": {"900 K": 2000000000000000.0}, "fermi_level_above_the_conduction_band_bottom_eV": {"300 K": [-0.08, -0.02, 0.08, 0.35], "600 K": [-0.21, -0.09, 0.05, 0.34], "900 K": [-0.37, -0.19, 0.01, 0.32]}, "conductivity_mass_in_electron_masses": {"300 K": [0.62, 0.63, 0.66, 0.85], "600 K": [0.67, 0.67, 0.69, 0.88], "900 K": [0.72, 0.72, 0.74, 0.93]}, "seebeck_mass_in_electron_masses": {"300 K": [0.87, 0.87, 0.87, 1.1], "600 K": [0.88, 0.88, 0.9, 1.0], "900 K": [0.92, 0.92, 0.93, 1.0]}, "highest_power_factor_over_relaxation_time_1e10_W_per_m_K2_s": {"300 K": 5.3, "600 K": 15, "900 K": 26}, "doping_at_that_power_factor_per_cm3": {"300 K": 7e+19, "600 K": 2e+20, "900 K": 4e+20}, "seebeck_coefficient_at_that_power_factor_microvolt_per_K": {"300 K": -136, "600 K": -130, "900 K": -139}, "gap_of_these_bands_eV": 1.81}, "structure": {"cell": {"a": 6.002, "b": 6.465, "c": 11.217}, "sites": [["K", "4a", 0.0995, 0.1185, 0.4146], ["K", "4a", 0.1697, 0.3409, 0.7782], ["P", "4a", 0.0932, 0.5796, 0.5278], ["P", "4a", 0.1705, 0.186, 0.1032]], "relaxed_in": "r²SCAN+rVV10", "starting_structure": "a measured one from the Crystallography Open Database"}, "ground_state": {"method": "r²SCAN+rVV10", "program": "dft", "energy_above_hull_meV_per_atom": 0, "magnetic_order": "none"}, "notes_on_the_results": {"notes": ["The bands are r²SCAN's, corrected by a fit to HSE06's own levels at 39 k-points. Near the edges the fit misses a point that is left out of it by about 2 meV, on average.", "The bands have a gap of 1.81 eV, against a gap of 1.39 eV in r²SCAN with spin–orbit coupling.", "Within 0.3 eV of their bottom, the conduction bands have minima at Γ (one valley) and at the zone-boundary point k = (0, 0.5, 0) (one valley, in one spin–orbit branch, 0.29 eV higher). Here k is in the reciprocal axes of the conventional cell. Valleys with a barrier of under 15 meV between them count as one. Where the coupling parts the spins, a valley that is named for a point may lie beside it. Where two bands cross, the interpolation can make the crossing look like a valley.", "The sums count the calculated bands' states within 1.2 eV of the band edges, with BoltzTraP2's limit on the Fermi function's argument (fd._FD_XMAX) set to 60. For the second set, our script finds the mean squared velocity at each energy in bins of 0.005 meV, on up to eight randomly shifted k-meshes.", "BoltzTraP2 interpolated the bands from 261 k-points that symmetry leaves distinct, and misses further points near the edges by about 1 meV. The crystal's lattice planes lie up to 11.2 Å apart, so each k-point near a band edge was put on a line of 12 across the zone, at right angles to those planes. As a check, the sums were repeated with lines of half as many, and with a Fourier series that is smoother from one line to the next, each time with other random shifts. That changes the given tables of Seebeck coefficients and conductivities by 3% or less, with a coefficient's size taken as at least 86 μV/K and at most 500. Any that it changes by over 5%, or doesn't give, is null, as is an axis's coefficient wherever its conductivity is. So is any mass or power factor that rests on one, or itself changes by over 10%, or whose best doping isn't settled.", "The undoped values hang on the gap, and the coefficient above all on the assumption that electrons and holes have the same relaxation time. At 900 K they hold only for a perfect crystal, since a real one's defects can outnumber so few carriers. At 300 and 600 K so few carriers cross the gap that they aren't given.", "The remaining notes are on the crystal's structure and ground state.", "Only estimates put some other structures of this formula higher, so one may still be lower. They rest partly on stored DFT results in the DFT code's r²SCAN, shifted by a fit to the scale of the DFT code's r²SCAN+rVV10, and partly on a structure that a learned potential relaxed, and DFT didn't."]}, "run_times": {"this_property": ["r²SCAN single point, 2 runs (16 atoms): 13 s (24 k-points) and 21 s (90 k-points) on 4 vCPUs (AMD EPYC).", "r²SCAN single point with band energies (16 atoms, 24 k-points, bands at 57 k-points): 14 s on 16 vCPUs (AMD EPYC).", "r²SCAN single point with band energies (16 atoms, 24 k-points, bands at 4 k-points): 14 s on 4 vCPUs (AMD EPYC).", "r²SCAN+SOC single point with band energies, 4 runs (16 atoms, 24 k-points): from 15 s (bands at 5 k-points) to 56 s (bands at 74 k-points) on 16 vCPUs (AMD EPYC), summing to 2.1 min.", "Gaussian-process model of a hybrid's correction to the bands, 3 runs: 1 to 2 s each on 4 vCPUs (Intel Xeon), summing to 5 s.", "HSE06+SOC single point with band energies, 2 runs (16 atoms, 8 k-points, light settings): 4.9 min (bands at 15 k-points) and 5.8 min (bands at 19 k-points) on 16 vCPUs (AMD EPYC).", "r²SCAN+SOC single point with band energies, 2 runs (16 atoms, 24 k-points, bands at 78 k-points): 48 s to 2.0 min each on 16 vCPUs (Intel Xeon).", "BoltzTraP2, band interpolation and Boltzmann transport, 3 runs (16 atoms, 24 bands): from 13 s (261 irreducible k-points) to 18 s (169 irreducible k-points) on 4 vCPUs (AMD EPYC), summing to 47 s.", "BoltzTraP2, band interpolation and search for valleys (16 atoms, 24 bands, 111 irreducible k-points): 4 s on 4 vCPUs (AMD EPYC).", "Together these used 4.4 vCPU-hours."]}}